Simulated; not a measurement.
{"formula": "Sr2ZnP2", "space_group": "Cmc2_1", "property": "point defect", "of": {"defect": "Sr vacancy", "site": ["Sr", "4a", 0, 0.0348, 0]}, "method": {"name": "r²SCAN+rVV10 supercell at one k-point, searched from several starting structures in PBEsol, corrected for its size, and set against HSE06's band edges", "program": "VASP 6.6.1, with our DFT code for the band edges and the permittivity, and pydefect 0.10.1 for the correction"}, "notes": ["Charges from +4 to −2 were calculated, in a supercell of 50 atoms whose images lie 11.1 Å apart. There, at one mean-value k-point, away from Γ, VASP relaxed 34 defect structures with PBEsol, and then, with r²SCAN+rVV10, the best at each charge that the defect held. A relaxation stops, often at its first step in the second functional, once it is predicted to gain under 4 meV more in the first or 8 meV in the second, and that gain is counted. One that runs out of steps may have up to 50 meV left. The size correction (after Kumagai and Oba) uses a static permittivity of 14.3 to 18.2 by axis. Of two sites it is on the one that is lowest at a charge of −2, by 0.13 eV in PBEsol. Its other charges were started only there, and on another site its levels may differ.", "The remaining notes are on the crystal's structure and ground state.", "The gap in r²SCAN+rVV10 is typically 20 to 30% too narrow, by our tests."], "caution": "Some of these results are doubtful; see the notes after them.", "values": {"host_band_gap_eV": 1.54, "stable_charges": [2, -2], "transition_levels": [{"charges": "+2/-2", "above_valence_band_eV": 0.25, "below_conduction_band_eV": 1.29}], "formation_energy_with_fermi_level_at_valence_band_top_eV": {"+4": 2.42, "+3": 2.46, "+2": 2.31, "+1": 2.93, "0": 3.07, "-2": 3.32}, "formation_energy_with_fermi_level_in_mid_gap_eV": 1.78, "growth_for_these_energies": {"favours_the_defect": "most", "chemical_potentials_from_elements_at_0_K_eV": {"Sr": -1.94}, "in_equilibrium_with": ["solid Sr₃Zn₂P₄ from Alexandria"]}, "opposite_growth": {"chemical_potentials_from_elements_at_0_K_eV": {"Sr": -0.92}, "in_equilibrium_with": ["solid Sr₄Zn₅₁ from the Materials Project", "solid Sr₃P₂ from the Materials Project"], "adds_to_formation_energy_eV": 1.02}, "capture_of_a_carrier": {"charge_before": 2, "captures": "electron", "zero_phonon_line_eV": 0.92, "relaxation_energy_eV": 0.27, "mean_phonon_energy_meV": 22, "huang_rhys_factor": 12.1, "classical_barrier_to_nonradiative_capture_eV": 0.4, "emission_peak_if_radiative_eV": 0.66, "emission_width_at_300_K_eV": 0.28}}, "structure": {"cell": {"a": 4.197, "b": 16.093, "c": 7.395}, "sites": [["Sr", "4a", 0, 0.0348, 0], ["Sr", "4a", 0, 0.2064, 0.3281], ["Zn", "4a", 0, 0.4054, 0.1412], ["P", "4a", 0, 0.165, 0.7215], ["P", "4a", 0, 0.4385, 0.7982]], "relaxed_in": "r²SCAN+rVV10", "starting_structure": "a calculated one from the Alexandria database"}, "ground_state": {"method": "r²SCAN+rVV10", "program": "our DFT code", "energy_above_hull_meV_per_atom": 0, "magnetic_order": "none"}, "notes_on_the_results": {"notes": ["Aligned by the mean electrostatic potential, HSE06's valence-band top lies 0.28 eV below r²SCAN+rVV10's, and its conduction-band bottom 0.13 eV above r²SCAN+rVV10's, whose gap is 1.13 eV with the supercell's settings. Unless it is said below, a deep level stays put while those edges move, so its depth changes by that edge's shift.", "The level (+2/−2) takes more than one electron at once (negative U), and there the charge +1 lies 0.37 eV higher, 0 lies 0.25 eV higher and −1 lies 0.17 eV higher by a hydrogen-like estimate.", "At a charge of −2, its 5 nearest P (at first 2.94 to 3.07 Å away) move by under 0.05 Å on average, and its 4 nearest Zn (at first 3.14 to 3.52 Å away) move about 0.3 Å inwards. At a charge of +2, one P atom nearby moves 2.7 Å, into the empty site, and then has 2 P at 2.26 Å and 1 Zn at 2.47 Å.", "At a charge of +4 it or the atoms near it can rearrange, but the best such structure that was found misses being stable by 0.11 eV where it comes nearest: one P atom nearby moves 3.5 Å, into the empty site, and then has 3 P at 2.27 Å.", "At a charge of +2 the defect can capture an electron from the conduction-band bottom, which frees 0.92 eV. The atoms then move, by 2.8 amu^½ Å in mass-weighted distance, and give 0.27 eV to phonons, so the emission peaks at 0.66 eV. Of that relaxation, 0.10 eV is the correction for the cell's size, mostly for the ions' polarisation beyond it. The motion and its forces are only those within the cell. By the forces that set off that motion, the phonons' mean energy is 22 meV, and so the Huang–Rhys factor is 12. That makes the band 0.18 eV wide at half its height in the cold, and 0.28 eV at 300 K. The two states' parabolas cross 0.40 eV up, which is the classical barrier to capture without light. Any error in HSE06's gap passes into these energies. This capture is at the level (+2/+1), 0.62 eV above the valence-band top and 0.92 eV below the conduction-band bottom. That isn't among the levels above, since the state at a charge of +1 misses being stable by 0.37 eV where it comes nearest. In that state, with one unpaired electron and 48% of the atoms' spin on two Zn, two Sr and two P, one P atom nearby moves 2.8 Å, into the empty site, and then has 2 P at 2.27 Å and 1 Zn at 2.49 Å. Stiff modes rule the phonons' mean energy, so the Huang–Rhys factor is a lower bound. In our tests in GaN, this method's emission peaks were 0.15 to 0.9 eV too low.", "At a charge of 0 or above, the vacancy's holes can bond the anions around it in many ways. So further starting structures brought those anions together, or moved one towards the empty site. The most promising new structures, if any, were also relaxed in r²SCAN+rVV10, and count where it finds them clearly lower. A still lower one isn't ruled out. That near the valence-band top, and at so high a charge, (+2/−2) may not lie in the gap at all, given the error of the correction for the cell's size.", "At a charge of +2 it has in effect become P on Sr's site beside a vacancy of P. No barrier to that change was calculated, so a plain vacancy may persist, with other levels. Only the nearest neighbours are listed, so longer bonds may be left out."], "on_the_method": {"known_error": "This sort of defect wasn't checked systematically, but donors' levels deeper than 0.1 eV were 0.4 eV from measured ones on average, and anion vacancies' 0.6 eV; formation energies were 0.5 eV off for Schottky and Frenkel pairs, nearly all in halides, and a like calculation of neutral oxygen vacancies was 0.8 eV off."}}, "run_times": {"this_property": ["Our DFT code, r²SCAN single point, 2 runs (10 atoms): 15 s (160 k-points) and 18 s (48 k-points) on 4 vCPUs (AMD EPYC).", "Our DFT code, r²SCAN single point with band energies, 2 runs (10 atoms, 48 k-points): 11 s (bands at 8 k-points) and 24 s (bands at 66 k-points) on 4 vCPUs (AMD EPYC).", "Our DFT code, HSE06 single point (10 atoms, 80 k-points): 48 s on 16 vCPUs (AMD EPYC).", "Our DFT code, r²SCAN single point with band energies (10 atoms, 80 k-points, bands at 4 k-points): 19 s on 4 vCPUs (Intel Xeon).", "Our DFT code, r²SCAN DFPT Γ-point phonons, permittivity and Born charges with their ground state (10 atoms, 120 k-points, 540-point k-mesh for the density and further k-points of its own for the field's response): 68 s on 16 vCPUs (AMD EPYC).", "pydefect, finite-size charge corrections, 35 runs: 1 to 4 s each on 4 vCPUs, summing to 73 s.", "Its runs, timed or not, include those on the perfect crystal, and any on an element, but not those behind its hull of competing phases."]}}